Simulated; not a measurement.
{"formula": "Ca6Pt5Ag", "space_group": "Cmmm", "property": "Bader charges", "method": {"name": "r²SCAN, with Bader's analysis of the density", "program": "our DFT code", "known_error": "In our tests on over 100 crystals, our DFT code's and VASP's mean charges of an element differed by 0.01 e in the median, and by about 0.3 e at most, in perchlorates, where our DFT code's match a calculation with all the electrons."}, "notes": ["Sites are numbered by element in the order of the structure's list, and are given only where an element's atoms differ by 0.05 e or more.", "A Bader charge is not an oxidation state: in a salt it's usually smaller, and in an alloy it also counts how the atoms share the space.", "Our own script averages the atoms' charges, and gives any maximum of the density on a bond between two like atoms of a non-metal or metalloid to those atoms.", "Electrons between the atoms, as in an electride, count as an atom's unless the density has a maximum there.", "The values leave out spin–orbit coupling."], "values": {"mean_charges_e": {"Ca": 1.37, "Pt": -1.49, "Ag": -0.73}, "charges_of_unlike_sites_e": {"Pt1": -1.52, "Pt2": -1.44, "Pt3": -1.53}, "mean_basin_volumes_Å3": {"Ca": 12.8, "Pt": 30.6, "Ag": 26.5}}, "structure": {"cell": {"a": 4.929, "b": 14.829, "c": 7.02}, "sites": [["Ca", "4k", 0, 0, 0.2382], ["Ca", "8n", 0, 0.3286, 0.2453], ["Pt", "2b", 0.5, 0, 0], ["Pt", "4i", 0, 0.1657, 0], ["Pt", "4j", 0, 0.1601, 0.5], ["Ag", "2c", 0.5, 0, 0.5]], "relaxed_in": "r²SCAN", "starting_structure": "a calculated one from the Alexandria database"}, "ground_state": {"method": "r²SCAN", "program": "our DFT code", "energy_above_hull_meV_per_atom": 37, "magnetic_order": "none"}, "run_times": {"this_property": ["Our DFT code, r²SCAN single point with Bader charges (12 atoms, 360 k-points): 14 s on 16 vCPUs (AMD EPYC)."]}}